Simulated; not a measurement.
{"formula": "Pd3Se2", "space_group": "C2/c", "property": "relaxed structure and formation energy", "method": {"name": "r²SCAN", "program": "dft", "known_error": "On compounds other than oxides and halides in our tests, it missed measured formation enthalpies by 0.06 eV per atom and volumes by 1.6% on average. Its competing phases and elements may have used any of our builds. Put on one zero, their energies agreed within 0.13 meV per atom in nine of ten, but about one magnetic run in fifty ended in another state."}, "notes": ["The hull is built from a list of measured and predicted phases of these elements, in the same method. Most of those were relaxed by a learned potential and then loosely by DFT, which in a few left the potential's cell as it was.", "In our tests the cohesive energies of 22 transition metals missed by 0.4 eV per atom on average, and a compound carries its elements' errors in proportion.", "The states at the Fermi level are averaged over about 0.1 eV.", "A label such as Pd1 counts that element's sites, in the structure's order.", "The crystal's structure is within 0.1 Å of space group Ibam.", "The formation energy is relative to fcc Pd (ferromagnetic in r²SCAN, unlike the real metal; the moments lower that metal by about 10 meV per Pd atom) and trigonal Se."], "caution": "Some of these results are doubtful; see the notes after them.", "values": {"formation_energy_eV_per_atom": -0.244, "energy_above_hull_meV_per_atom": 83, "cohesive_energy_eV_per_atom": 3.72, "band_gap_eV": 0.0, "states_at_fermi_level_per_eV_per_atom": 0.7, "unenhanced_sommerfeld_coefficient_mJ_per_K2_per_mol_of_atoms": 1.64, "density_g_per_cm3": 9.05, "volume_Å3_per_atom": 17.51, "magnetic_order": "none", "dimensions_of_bonding": 3, "is_polar": false, "nearest_neighbours_Å": {"Pd–Se": 2.45}, "neighbours": {"Pd1": "4 Se (2 at 2.54 and 2 at 2.55 Å) and 6 Pd (2 at 2.62, 2 at 2.95 and 2 at 2.98 Å) [PdSe₄ tetrahedron, angles 103 to 118°]", "Pd2": "5 Se at 2.45 to 2.93 Å and 5 Pd at 2.91 to 3.05 Å", "Se": "7 Pd at 2.45 to 2.93 Å"}, "lowest_mixture_of_other_formulas": [{"formula": "Pd7Se4", "space_group": "P2_12_12", "share_of_atoms": 0.654, "formation_energy_eV_per_atom": -0.302, "structure_is_from": "the Materials Project"}, {"formula": "Pd17Se15", "space_group": "Pm-3m", "share_of_atoms": 0.346, "formation_energy_eV_per_atom": -0.375, "structure_is_from": "the Materials Project"}], "energy_above_that_mixture_meV_per_atom": 83}, "structure": {"cell": {"a": 11.823, "b": 6.296, "c": 5.239, "beta": 116.13}, "sites": [["Pd", "4e", 0, 0.0042, 0.25], ["Pd", "8f", 0.1155, 0.3752, 0.111], ["Se", "8f", 0.1485, 0.2394, 0.6514]], "relaxed_in": "r²SCAN", "before_relaxation": {"source": "a calculated one from the Alexandria database", "space_group": "C2/c", "cell": {"a": 11.86, "b": 6.355, "c": 5.273, "beta": 115.77}, "sites": [["Pd", "4e", 0, 0.0112, 0.25], ["Pd", "8f", 0.1152, 0.3755, 0.106], ["Se", "8f", 0.1493, 0.2391, 0.6563]]}}, "notes_on_the_results": {"notes": ["DFT reaches this structure both by itself and after a learned potential has taken the relaxation's first steps. No distortion of lower symmetry was looked for, except any that an order of spins or orbitals brings, so the crystal may be unstable against one.", "In a separate calculation of its elastic constants at 0 K, a strain lowered the structure's energy, so it came out mechanically unstable. These values are for it undistorted.", "Through its 4 Se, Pd1 shares edges with 6 Pd, and corners with 12 Pd (Pd–Se–Pd 115 to 127°). Through its 5 Se, Pd2 shares edges with 9 Pd, and corners with 12 Pd (Pd–Se–Pd 114 to 179°).", "Another structure of this formula, one built by analogy with a form of Ni₃Se₂, in space group R32, lies 67 meV per atom below the crystal. That structure has a formation energy of −0.311 eV per atom and 18.9 Å³ per atom, and is listed with 5 atoms in its primitive cell. On its own mesh of k-points, that structure's gap is zero in r²SCAN.", "No lower state came from starting with parallel or opposed spins."]}, "run_times": {"relaxation_and_ground_state": ["The learned potential PET-MAD, first guess at the structure, which DFT may not use (10 atoms): 14 s on 4 vCPUs (AMD EPYC).", "r²SCAN single point, 4 runs (10 atoms): from 14 s (192 k-points, light settings) to 17 s (60 k-points, spin-polarised) on 4 vCPUs (AMD EPYC), summing to 63 s.", "r²SCAN single point, 9 runs (spin-polarised, light settings): from 9 s (10 atoms, 192 k-points) to 21 s (20 atoms, 112 k-points) on 16 vCPUs (AMD EPYC), summing to 1.9 min.", "r²SCAN relaxation, 2 runs (10 atoms): 18 s (576 k-points, 3 steps) and 22 s (240 k-points, 9 steps) on 16 vCPUs (AMD EPYC).", "r²SCAN relaxation (10 atoms, 75 k-points, 5 steps): 21 s on 4 vCPUs (AMD EPYC).", "r²SCAN single point with band energies (10 atoms, 256 k-points, bands at 350 k-points): 21 s on 16 vCPUs (AMD EPYC).", "Together these used 54 vCPU-minutes."]}}